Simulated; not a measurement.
{"formula": "RuPdZnSn", "space_group": "Pmmm", "property": "Mössbauer parameters", "of": {"nucleus": "99Ru"}, "method": {"name": "r²SCAN", "program": "dft", "known_error": "In our tests its isomer shifts missed 11 measured ones by 0.06 mm/s on average, of a range of 1.9."}, "notes": ["The parameters are for atoms at rest. Velocities are for the γ ray of 89.4 keV. The coupling is eQVzz, for the excited level's tabulated quadrupole moment Q of +231 mb (Stone, IAEA, INDC(NDS)-0833, 2021).", "The isomer shift is against Ru metal, from the density at the nucleus by a straight line that is fitted to the measured shifts of 11 sites. Four of those are complex ions, which we calculated in salts of our own choice. We haven't compared this nucleus's calculated couplings with measured ones.", "Spin–orbit coupling is left out, which can move the gradients at and beside Sn. In our tests it moved some heavy elements' by next to nothing, and Bi's in Bi₂Se₃ by over half."], "values": {"sites": {"Ru": {"isomer_shift_mm_per_s": -0.77, "quadrupole_coupling_mm_per_s": -0.2, "Vzz_1e21_V_per_m2": -2.63, "asymmetry": 0.6, "Vzz_axis": "along c"}}}, "structure": {"cell": {"a": 3.199, "b": 4.333, "c": 4.434}, "sites": [["Ru", "1a", 0, 0, 0], ["Pd", "1g", 0, 0.5, 0.5], ["Zn", "1d", 0.5, 0, 0.5], ["Sn", "1f", 0.5, 0.5, 0]], "relaxed_in": "r²SCAN", "starting_structure": "a calculated one from the Alexandria database"}, "ground_state": {"method": "r²SCAN", "program": "dft", "energy_above_hull_meV_per_atom": 86, "magnetic_order": "none"}, "notes_on_the_results": {"notes": ["By Löwdin's projections, Ru's d orbitals hold 7.81 electrons, and dxy + dx²−y² − (dxz + dyz)/2 − dz² is −0.19, with z along the axis of Vzz. These counts move charge from anions to cations, so they compare only between sites with like neighbours, and to about 0.03 electron. A positive imbalance makes Vzz more positive, but uneven p orbitals, which aren't counted, often outweigh it."]}, "run_times": {"this_property": ["r²SCAN single point with electric field gradients, 2 runs (4 atoms): 10 s (6,084 k-points) and 26 s (16,200 k-points) on 16 vCPUs.", "r²SCAN single point (4 atoms, 3,300 k-points): 62 s on 4 vCPUs (Intel Xeon).", "Together these used 14 vCPU-minutes."]}}